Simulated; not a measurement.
{"film": "amorphous In–Ga–Zn oxide (In:Ga:Zn = 3:1:2)", "defect": "one H in an oxygen vacancy", "method": "Plane-wave PAW DFT in VASP 6.6.1, with the potentials In_d, Ga_d_GW, Zn, O and H, at 450 eV, in a periodic amorphous cell of about 72 metal atoms, made self-consistent at the one k-point (¼, ¼, ¼). Each run begins with a rough one in PBEsol, which in a charged cell gives a BRMIX warning, as it starts from neutral atoms. Every run is a single point at a structure that r²SCAN relaxed in our DFT code, in a cell that a learned potential had quenched. A defect's structure is a minimum from a search about one site. It needn't be the lowest there, nor its charge the stable one. The cell has one defect for about 100 O, and a uniform background cancels any charge. Its O are matched to the perfect film's by the least movement, which also names any vacant site, and a distance from the defect is from the nearest of that site and its H. r²SCAN and LAK are meta-GGAs, and HSE06 is a screened hybrid. A quadrupole coupling, as NMR sees it, is C_Q = eQV_zz/h, where V_zz is the largest principal value in size of the electric field gradient at the nucleus, with the atoms at rest and no spin. η is that tensor's asymmetry, from 0 to 1, and near 1 the sign of C_Q means little. Q is 2.85783 for ²H, −25.58 for ¹⁷O, 772 for ¹¹⁵In, 107 for ⁷¹Ga and 122 for ⁶⁷Zn, in mb (Pyykkö, Mol. Phys. 116, 1328, 2018), the last good to 8%. The cores are frozen, so their polarisation is left out. The atoms described are any H, any hydroxyl's O, the nearest metal to any H on metal and, where electrons are trapped, the nearby metal or pair of metals whose spheres gain most s electrons in r²SCAN. Beside an H, those must also match the metals that hold the electrons in our DFT code. If that leaves no O or no metal, the most changed one is added, which is that within 4 Å whose 1s level the defect moves most, up or down. In, Ga and Zn count as bonded to O within 2.65, 2.35 and 2.5 Å, and to H within 2.45, 2.2 and 2.25, and H to O within 1.3.", "film's_making": "The film is modelled by 7 cubic, periodic and stoichiometric cells of 168 atoms, with no surface and no hydrogen of their own. A learned potential cooled each from a melt, at 10 K/ps from 1,900 to 700 K, at no pressure. 1 more of this film's cells was dropped for beginning to crystallise. r²SCAN relaxed the cells to zero pressure, though a cube keeps a shear stress of about 1 GPa, and aged them: it put a vacancy (neutral, and +2) or a proton at each O, or a hydride beside each metal atom, relaxed, undid that and relaxed again, and kept any form that was over 0.04 eV lower with no O–O or metal–metal bond. A wider search can still find lower ones. A sputtered or ALD film isn't made so, and its structure may differ.", "known_errors": "Against PySCF's r²SCAN with all electrons in 11 small molecules, the gradients at In, Ga and Zn were on average 10 to 12% too small with the usual potentials, and 2 to 4% with semicore ones, which free the next s and p shells. With either they were about 4% too small at O, and 3% too large at H. In four cells of amorphous InGaZnO₄, semicore potentials raised In's by 10%, Ga's by 9% and Zn's by 4%. No value here is corrected for that. In five defects' cells with the usual potentials, a cutoff of 600 eV or four k-points moved an element's in r²SCAN by under 1% on average. No larger cell was tried, and no second code has repeated a film.", "lab_check": "Against seven measured couplings of Zn, Ga and O in crystalline oxides and hydroxides, r²SCAN's median miss was 20%, which misses our bar of 15%, LAK's 20% and HSE06's 18%. r²SCAN's were 20 to 26% too small at three Ga, 43% at the one Zn, and up to 17% too large at three O. With semicore potentials, which we tried afterwards, its median miss was 18%. We found none at In or H, or in a film.", "series": "Quadrupole couplings: single H atoms in oxygen vacancies in amorphous In–Ga–Zn oxide (In:Ga:Zn = 3:1:2)", "cell": {"name": "cell 2, site 143", "atoms_with_no_defect": "In36 Ga12 Zn24 O96", "side_Å": 12.87, "film's_density_g/cm³": 6.19}, "charge": "+1", "hydrogen_is": "H on metal", "metals_about_the_vacant_site_in_the_perfect_film": "In3Zn", "atoms_within_4_Å_of_the_defect_or_described_below,_by_their_numbers_in_this_cell,_xyz_in_Å": "the vacant site: -0.02 -0.32 0.24; H 167: 0.00 0.00 0.00; Zn 71: 0.71 -0.87 -1.25; In 22: -0.69 1.69 -0.22; O 109: -1.10 -0.84 2.29; In 32: 0.78 0.10 2.53; O 117: -0.89 -2.06 -1.50; In 26: -1.23 -2.56 0.83; O 88: 0.20 2.00 1.71; O 118: 0.89 -2.75 0.86; O 80: 0.56 0.37 -2.76; O 155: -2.08 1.10 -1.89; O 72: 2.58 0.66 1.41; O 94: 2.62 -1.13 -1.13; O 82: -3.02 -1.41 0.36; O 123: -2.66 1.91 0.55; In 33: -3.01 0.17 1.88; In 28: -2.84 -1.09 -1.83; O 114: -0.16 3.64 -0.64; In 29: 3.62 0.68 -0.56; Zn 65: 2.10 2.57 1.81; O 103: 2.65 2.38 -1.32; Zn 49: 2.04 -3.50 -0.44; O 150: 1.63 -1.54 3.53; Zn 56: 1.68 1.99 -2.93", "about_this_form": ["The film doesn't go back once this defect is undone, so its changes include a lasting rearrangement."], "nuclei": [{"nucleus": "²H of atom 167", "is": "an H on metal", "neighbours_(and_how_many_O_each_metal_has)": "Zn at 1.68 Å (3 O), In at 1.84 Å (4 O); nearest O at 2.64 and 2.68 Å", "C_Q_MHz": {"r²SCAN": 0.058, "LAK": 0.059, "HSE06": 0.06}, "η": {"r²SCAN": 0.53, "LAK": 0.53, "HSE06": 0.52}}, {"nucleus": "¹⁷O of atom 117", "is": "the most changed O within 4 Å", "neighbours_(and_how_many_O_each_metal_has)": "Ga at 1.89 Å (4 O), Zn at 2.00 Å (3 O), In at 2.20 Å (6 O), In at 2.41 Å (6 O)", "from_the_defect_Å": 2.61, "in_the_perfect_film": "Zn at 2.02 Å (4 O), Ga at 2.10 Å (5 O), In at 2.22 Å (6 O), In at 2.24 Å (6 O)", "moved_from_there_Å": 0.22, "in_the_perfect_film_in_r²SCAN": {"C_Q_MHz": 1.93, "η": 0.74}, "C_Q_MHz": {"r²SCAN": 3.07, "LAK": 2.93, "HSE06": 3.17}, "η": {"r²SCAN": 0.28, "LAK": 0.3, "HSE06": 0.3}}, {"nucleus": "⁶⁷Zn of atom 71", "is": "the nearest metal to an H on metal", "neighbours": "O at 1.94, 1.96 and 2.00 Å; H at 1.68 Å; nearest metal Zn at 3.06 Å", "from_the_defect_Å": 1.68, "in_the_perfect_film": "O at 1.90, 1.94, 2.02 and 2.02 Å; nearest metal Zn at 2.83 Å", "moved_from_there_Å": 0.25, "in_the_perfect_film_in_r²SCAN": {"C_Q_MHz": -14.7, "η": 0.96}, "C_Q_MHz": {"r²SCAN": 15.5, "LAK": 15.5, "HSE06": 15.6}, "η": {"r²SCAN": 0.79, "LAK": 0.82, "HSE06": 0.85}}], "other_atoms_within_4_Å": {"columns": "the atom (and its neighbours), its distance from the defect in Å, C_Q in MHz in the perfect film in r²SCAN, the same here in r²SCAN, LAK and HSE06, and η here in r²SCAN", "rows": ["In 22 (4 O and 1 H, was 5 O) 1.84 189 181 180 189 0.78", "O 109 (In4) 2.38 1.13 0.97 0.95 1.03 0.81", "In 32 (5 O, was 6 O) 2.46 -141 197 196 209 0.65", "In 26 (6 O) 2.61 137 178 179 186 0.55", "O 88 (In2Zn2, was In3Zn) 2.64 1.70 3.13 2.92 3.30 0.41", "O 118 (InZn2, was In2Zn2) 2.67 -2.43 -4.39 -4.12 -4.66 0.90", "O 80 (In2Zn2) 2.84 -1.85 -1.42 -1.35 1.49 0.98", "O 155 (In4) 3.01 1.55 1.44 1.46 1.43 0.72", "O 72 (In2Zn2) 3.02 3.45 3.20 2.99 3.37 0.61", "O 94 (In2Zn, was In2Zn2) 3.07 3.99 4.84 4.54 5.09 0.21", "O 82 (In4) 3.20 -2.31 1.74 1.52 1.97 0.89", "O 123 (In3Zn) 3.32 -1.85 -1.34 -1.36 -1.38 0.36", "In 33 (6 O) 3.44 177 146 146 152 0.62", "In 28 (6 O) 3.55 -67 -84 -84 -89 0.79", "O 114 (In3Zn, was In2Zn) 3.70 3.25 2.44 2.24 2.62 0.30", "In 29 (5 O) 3.72 -207 -164 -164 -175 0.32", "Zn 65 (4 O) 3.78 30.2 29.9 30.4 30.1 0.25", "O 103 (In2Zn) 3.80 5.39 5.50 5.07 5.79 0.85", "Zn 49 (4 O) 3.85 -26.7 -33.3 -33.7 -34.8 0.73", "O 150 (InGaZn) 3.87 5.10 -4.78 -4.54 -5.00 0.88", "Zn 56 (4 O) 3.92 -15.8 -14.3 -14.5 -14.8 0.81"]}, "run_times": ["r²SCAN ground state, with core levels and field gradients, in VASP, 2 runs (168 atoms): 549 to 768 s each on 16 vCPUs (AMD EPYC).", "LAK ground state, with core levels and field gradients, in VASP (168 atoms): 801 s on 16 vCPUs (AMD EPYC).", "HSE06 ground state, with core levels and field gradients, in VASP (168 atoms): 2,913 s on 16 vCPUs (AMD EPYC)."]}